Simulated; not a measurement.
{"formula": "Ca3Fe4Si4", "space_group": "I-43m", "property": "electric field gradients and quadrupole couplings", "method": {"name": "r²SCAN", "program": "dft", "known_error": "In our tests on 74 crystals, none a known magnet or with a U, 83 quadrupole couplings lay typically 10% from the measured ones, but small ones can be far off, and in four salts with nearly degenerate d orbitals Fe's Mössbauer splittings were mostly 1.6 to 3 times too large."}, "notes": ["The gradients are for atoms at rest. Vzz is the tensor's principal value of largest size. A coupling is the size of eQVzz/h, for the isotope's tabulated quadrupole moment Q (Stone, IAEA, INDC(NDS)-0833, 2021).", "The gradients are those of the magnetic state, whose order, uneven filling of the orbitals or slight distortion can give a site a gradient or an asymmetry that the structure's symmetry forbids. Where it makes a site's atoms differ, the largest is given. An NQR line leaves out the hyperfine field of that order, which would split it.", "The remaining notes are on the crystal's structure and ground state.", "r²SCAN puts the magnetic metals Cr, Fe and Co too low in energy beside many of their compounds, so one that has been made can seem unstable, most of all where that element is among its competing phases.", "r²SCAN can give a metal moments that are too large, or that the real one lacks, and can choose the wrong order."], "caution": "Some of these results are doubtful; see the notes after them.", "values": {"sites": {"Ca": {"Vzz_1e21_V_per_m2": -5.45, "asymmetry": 0.0, "Vzz_axis": "along ⟨100⟩", "isotope": "43Ca", "quadrupole_coupling_size_MHz": 5.38, "highest_NQR_line_MHz": 1.15}, "Fe": {"Vzz_1e21_V_per_m2": -4.69, "asymmetry": 0.0}, "Si": {"Vzz_1e21_V_per_m2": -4.59, "asymmetry": 0.0}}}, "structure": {"cell": {"a": 7.326}, "sites": [["Ca", "6b", 0, 0.5, 0.5], ["Fe", "8c", 0.122, 0.122, 0.122], ["Si", "8c", 0.3058, 0.3058, 0.3058]], "relaxed_in": "r²SCAN", "starting_structure": "a calculated one from the Alexandria database"}, "ground_state": {"method": "r²SCAN", "program": "dft", "energy_above_hull_meV_per_atom": 84, "magnetic_order": "antiferromagnetic"}, "notes_on_the_results": {"notes": ["Among the atoms of Ca, Vzz lies along 3 different directions.", "At Fe and Si, a coarser mesh of k-points may change the gradient by up to a quarter, or by 0.04 × 10²¹ V/m² where it is small."]}, "run_times": {"this_property": ["r²SCAN single point with electric field gradients, 2 runs (22 atoms, spin-polarised): 21 s (500 k-points) and 44 s (256 k-points) on 16 vCPUs (AMD EPYC)."]}}